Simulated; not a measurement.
{"formula": "ZrSi", "space_group": "Pnma", "property": "Bader charges", "method": {"name": "r²SCAN, with Bader's analysis of the density", "program": "our DFT code", "known_error": "In our tests on over 100 crystals, our DFT code's and VASP's mean charges of an element differed by 0.01 e in the median, and by about 0.3 e at most, in perchlorates, where our DFT code's match a calculation with all the electrons."}, "notes": ["A Bader charge is not an oxidation state: in a salt it's usually smaller, and in an alloy it also counts how the atoms share the space.", "Our own script averages the atoms' charges, and gives any maximum of the density on a bond between two like atoms of a non-metal or metalloid to those atoms.", "Electrons between the atoms, as in an electride, count as an atom's unless the density has a maximum there.", "The remaining notes are on the crystal's structure and ground state.", "A crystal with this formula and space group has been made, but this one began from another, predicted structure, and needn't have the same arrangement of atoms."], "values": {"mean_charges_e": {"Zr": 1.33, "Si": -1.33}, "mean_basin_volumes_Å3": {"Zr": 15.1, "Si": 20.2}}, "structure": {"cell": {"a": 14.063, "b": 3.773, "c": 5.32}, "sites": [["Zr", "4c", 0.0373, 0.25, 0.2471], ["Zr", "4c", 0.2868, 0.25, 0.5024], ["Si", "4c", 0.1041, 0.25, 0.7615], ["Si", "4c", 0.3548, 0.25, 0.9894]], "relaxed_in": "r²SCAN", "starting_structure": "a calculated one from the Open Quantum Materials Database"}, "ground_state": {"method": "r²SCAN", "program": "our DFT code", "energy_above_hull_meV_per_atom": 0, "magnetic_order": "none"}, "run_times": {"this_property": ["Our DFT code, r²SCAN single point with Bader charges (16 atoms, 330 k-points): 13 s on 16 vCPUs (AMD EPYC)."]}}